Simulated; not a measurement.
{"series": "A molecule breaks one of a surface atom's bonds (the etchant: H₂O; the proton's relay: none; the surface: β-Si₃N₄(0001) with 6.0 X and 6.0 NH per nm²; the site: 1; the bond: to *NH (a back bond); the atom's end groups: X; the atom's bonds to the solid: 3)", "what_changes": "the halogen X", "about": "These values are gathered from the members' own records, and the series may have further members that aren't given here. A pair of members is compared in the methods that have both. The methods disagree on it if two put it in opposite orders, each by more than any stated margin, and it's otherwise too close to tell if one is within that margin. Signs are counted likewise. A percentage is null where the mean size is within the margin. Agreement between methods doesn't show that they're right.", "quantities": [{"quantity": "the adsorption energy, in eV", "methods_and_checks": ["Plane-wave PAW DFT on slabs in VASP 6.6.1, with no zero-point terms. A learned potential proposed the structures, r²SCAN+rVV10 converged them, and any other method is a single point on those. Where 17 saddles from the same search were set against experiments, mostly for small molecules on silicon and metals, r²SCAN+rVV10's energy from the gas was off by 0.38 eV on average (70% of their mean size), and too low in 16. Against seven measured activation energies of eliminations from silanes, halodisilanes and germanes in the gas, r²SCAN+rVV10 with zero-point terms was off by 0.18 eV on average (8%), and missed our mark on the changes between like reactions (0.28 eV off, or about 100% of their mean size). On those molecules ωB97M-V (7%) and CCSD(T) (5%) met our marks. The highest step of one atom's removal didn't predict the measured activation energies of eight whole etches of Si and SiO₂, and missed our mark. Three of those, all by halogens or their atoms, had a stage for which no path to a stable product was found, and the other five were off by 0.8 eV on average (about 80%). These checks, and any counts of repeated searches, are from calculations in our DFT code, another code. The quickest 26 of 28 steps that were searched afresh in both codes had the same sort of outcome, though in one a search found only a part of the path. Their r²SCAN+rVV10 barriers and other energies differed by a mean 0.018 eV (under 2%), and by at most 0.05 eV but for two reaction energies (0.13 and 0.28 eV), whose searches probably found different products. The other 2 weren't compared. RPBE has no dispersion term, so can put a state that dispersion binds, as it does a large adsorbed molecule, far too high. The methods' agreement is therefore also counted without it. A value “on a cluster” is a hybrid's on the slab, corrected to the named method on a cluster that is cut from it, and so isn't independent of that hybrid's."], "members": [{"member": "F", "note": "Its own record lists a doubt. The bond may stay as a dative one, so this is an addition across it.", "r²SCAN+rVV10": -0.45, "CCSD(T) on a cluster": -0.36, "HSE06-D3(BJ)": -0.39, "rev-vdW-DF2": -0.39, "RPBE": -0.05, "ωB97M-V on a cluster": -0.37}, {"member": "Cl", "note": "Its own record lists a doubt. The bond may stay as a dative one, so this is an addition across it.", "r²SCAN+rVV10": -0.17, "CCSD(T) on a cluster": -0.15, "HSE06-D3(BJ)": -0.16, "rev-vdW-DF2": -0.15, "RPBE": 0.03, "ωB97M-V on a cluster": -0.15}], "agreement": {"margin": 0.03, "all methods but CCSD(T) on a cluster and RPBE and ωB97M-V on a cluster": {"on_each_member's_sign": {"agree": 2, "disagree": 0}, "on_each_pair's_order": {"agree": 1, "disagree": 0}}, "all methods": {"on_each_member's_sign": {"agree": 1, "disagree": 0, "too_close_to_tell": 1}, "on_each_pair's_order": {"agree": 1, "disagree": 0}}, "HSE06-D3(BJ) against r²SCAN+rVV10": {"on_each_member's_sign": {"agree": 2, "disagree": 0}, "on_each_pair's_order": {"agree": 1, "disagree": 0}, "mean_difference": 0.035, "mean_absolute_difference_as_percent_of_the_mean_size": 11.3, "mean_absolute_difference_in_changes_between_members_as_percent_of_their_mean_size": 17.9}, "rev-vdW-DF2 against r²SCAN+rVV10": {"on_each_member's_sign": {"agree": 2, "disagree": 0}, "on_each_pair's_order": {"agree": 1, "disagree": 0}, "mean_difference": 0.04, "mean_absolute_difference_as_percent_of_the_mean_size": 12.9, "mean_absolute_difference_in_changes_between_members_as_percent_of_their_mean_size": 14.3}, "CCSD(T) on a cluster against r²SCAN+rVV10": {"on_each_member's_sign": {"agree": 2, "disagree": 0}, "on_each_pair's_order": {"agree": 1, "disagree": 0}, "mean_difference": 0.055, "mean_absolute_difference_as_percent_of_the_mean_size": 17.7, "mean_absolute_difference_in_changes_between_members_as_percent_of_their_mean_size": 25.0}, "RPBE against r²SCAN+rVV10": {"on_each_member's_sign": {"agree": 1, "disagree": 0, "too_close_to_tell": 1}, "on_each_pair's_order": {"agree": 1, "disagree": 0}, "mean_difference": 0.3, "mean_absolute_difference_as_percent_of_the_mean_size": 96.8, "mean_absolute_difference_in_changes_between_members_as_percent_of_their_mean_size": 71.4}, "ωB97M-V on a cluster against r²SCAN+rVV10": {"on_each_member's_sign": {"agree": 2, "disagree": 0}, "on_each_pair's_order": {"agree": 1, "disagree": 0}, "mean_difference": 0.05, "mean_absolute_difference_as_percent_of_the_mean_size": 16.1, "mean_absolute_difference_in_changes_between_members_as_percent_of_their_mean_size": 21.4}}}, {"quantity": "the reaction energy, in eV", "methods_and_checks": ["Plane-wave PAW DFT on slabs in VASP 6.6.1, with no zero-point terms. A learned potential proposed the structures, r²SCAN+rVV10 converged them, and any other method is a single point on those. Where 17 saddles from the same search were set against experiments, mostly for small molecules on silicon and metals, r²SCAN+rVV10's energy from the gas was off by 0.38 eV on average (70% of their mean size), and too low in 16. Against seven measured activation energies of eliminations from silanes, halodisilanes and germanes in the gas, r²SCAN+rVV10 with zero-point terms was off by 0.18 eV on average (8%), and missed our mark on the changes between like reactions (0.28 eV off, or about 100% of their mean size). On those molecules ωB97M-V (7%) and CCSD(T) (5%) met our marks. The highest step of one atom's removal didn't predict the measured activation energies of eight whole etches of Si and SiO₂, and missed our mark. Three of those, all by halogens or their atoms, had a stage for which no path to a stable product was found, and the other five were off by 0.8 eV on average (about 80%). These checks, and any counts of repeated searches, are from calculations in our DFT code, another code. The quickest 26 of 28 steps that were searched afresh in both codes had the same sort of outcome, though in one a search found only a part of the path. Their r²SCAN+rVV10 barriers and other energies differed by a mean 0.018 eV (under 2%), and by at most 0.05 eV but for two reaction energies (0.13 and 0.28 eV), whose searches probably found different products. The other 2 weren't compared. RPBE has no dispersion term, so can put a state that dispersion binds, as it does a large adsorbed molecule, far too high. The methods' agreement is therefore also counted without it. A value “on a cluster” is a hybrid's on the slab, corrected to the named method on a cluster that is cut from it, and so isn't independent of that hybrid's."], "members": [{"member": "F", "note": "Its own record lists a doubt. The bond may stay as a dative one, so this is an addition across it.", "r²SCAN+rVV10": 0.54, "CCSD(T) on a cluster": 0.7, "HSE06-D3(BJ)": 0.68, "rev-vdW-DF2": 0.59, "RPBE": 1.23, "ωB97M-V on a cluster": 0.66}, {"member": "Cl", "note": "Its own record lists a doubt. The bond may stay as a dative one, so this is an addition across it. It's to the lowest product found.", "r²SCAN+rVV10": 1.42, "HSE06-D3(BJ)": 1.53, "rev-vdW-DF2": 1.4, "RPBE": 2.18}], "agreement": {"margin": 0.03, "all methods but CCSD(T) on a cluster and RPBE and ωB97M-V on a cluster": {"on_each_member's_sign": {"agree": 2, "disagree": 0}, "on_each_pair's_order": {"agree": 1, "disagree": 0}}, "all methods": {"on_each_member's_sign": {"agree": 2, "disagree": 0}, "on_each_pair's_order": {"agree": 1, "disagree": 0}}, "HSE06-D3(BJ) against r²SCAN+rVV10": {"on_each_member's_sign": {"agree": 2, "disagree": 0}, "on_each_pair's_order": {"agree": 1, "disagree": 0}, "mean_difference": 0.125, "mean_absolute_difference_as_percent_of_the_mean_size": 12.8, "mean_absolute_difference_in_changes_between_members_as_percent_of_their_mean_size": 3.4}, "rev-vdW-DF2 against r²SCAN+rVV10": {"on_each_member's_sign": {"agree": 2, "disagree": 0}, "on_each_pair's_order": {"agree": 1, "disagree": 0}, "mean_difference": 0.015, "mean_absolute_difference_as_percent_of_the_mean_size": 3.6, "mean_absolute_difference_in_changes_between_members_as_percent_of_their_mean_size": 8.0}, "RPBE against r²SCAN+rVV10": {"on_each_member's_sign": {"agree": 2, "disagree": 0}, "on_each_pair's_order": {"agree": 1, "disagree": 0}, "mean_difference": 0.725, "mean_absolute_difference_as_percent_of_the_mean_size": 74.0, "mean_absolute_difference_in_changes_between_members_as_percent_of_their_mean_size": 8.0}}}]}